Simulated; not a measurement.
{"formula": "Hf6Rh7Al16", "space_group": "Fm-3m", "property": "surface energy and work function", "of": {"face": "(1 1 0)", "terminations": ["half a plane of Al, with 2 Hf at 0.11 Å beneath it as cut", "half a plane of Al, with Hf2Rh3Al8 at 1.50 Å beneath it as cut"]}, "method": {"name": "r²SCAN on a slab", "program": "dft", "known_error": "In our r²SCAN tests, work functions were 0.2 eV too low on average and up to 0.7 (37 faces of 16 crystals), and five elements' mean surface energies within 21% of measurement; compounds' are untested."}, "notes": ["The surface stress is rough: in our test on one face of a metal, it went from 0.8 to 1.9 N/m with the mesh and the thickness.", "The cut leaves half of one plane on each side, and a face that ends in a whole plane can have very different values.", "The cut breaks 14.2 Hf–Al (2.83 to 3.14 Å), 14.2 Rh–Al (2.49 to 2.69 Å), 13.3 Al–Al (2.76 to 3.00 Å), 7.6 Hf–Rh (3.15 Å) and 5.7 Hf–Hf (3.22 Å) bonds per nm², for the two new faces together.", "The slab's two sides differ, so its energy and stress are their means, and any pair of numbers is in the order of the terminations.", "The slab is bare and stoichiometric. A learned potential (PET-OMat) chose its cut and starting positions, from which r²SCAN relaxed it, with its middle held. A reconstruction may have been missed, and no other thickness was tried.", "The values leave out spin–orbit coupling."], "structure": {"cell": {"a": 12.216}, "sites": [["Hf", "24e", 0.3137, 0, 0], ["Rh", "4a", 0, 0, 0], ["Rh", "24d", 0, 0.25, 0.25], ["Al", "32f", 0.1195, 0.1195, 0.1195], ["Al", "32f", 0.3369, 0.3369, 0.3369]], "relaxed_in": "r²SCAN", "starting_structure": "a calculated one from the Materials Project", "slab": {"atoms": 87, "thickness_A": 13.0, "surface_cell": {"a": 8.64, "b": 12.22, "gamma": 90.0}}}, "values": {"mean_surface_energy_J_per_m2": 2.04, "work_function_eV": [4.31, 4.39], "mean_tensile_surface_stress_averaged_over_directions_N_per_m": 2.2, "outer_atoms_move_out_from_slab_middle_A": [{"Al": 0.02}, {"Al": -0.22}]}, "ground_state": {"method": "r²SCAN", "program": "dft", "energy_above_hull_meV_per_atom": 0, "magnetic_order": "none"}, "notes_on_the_results": {"notes": ["Another cut of this face gives 1.95 J/m², as the mean of its two sides."]}, "run_times": {"this_property": ["The learned potential PET-OMat, first guess at the structure, which DFT may not use (29 atoms): 10 s on 4 vCPUs (AMD EPYC).", "The learned potential PET-OMat, screening and relaxations of candidate slabs, 4 runs: from 67 s (at most 112 atoms, 1 face) to 2.1 min (at most 179 atoms, 3 faces) on 16 vCPUs, summing to 5.6 min.", "r²SCAN relaxation in a fixed cell, 4 runs (cell with vacuum): from 53 s (58 atoms, 25 k-points, 6 steps) to 4.0 min (87 atoms, 15 k-points, 7 steps) on 16 vCPUs (AMD EPYC), summing to 8.4 min.", "r²SCAN single point, 7 runs: from 59 s (58 atoms, 49 k-points, cell with vacuum) to 3.3 min (87 atoms, 35 k-points, cell with vacuum) on 16 vCPUs (AMD EPYC), summing to 12 min.", "Together these used 7.1 vCPU-hours.", "These runs were for 4 cuts of its faces together."]}}